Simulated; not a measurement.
{"formula": "Ba2Bi2O2Se3", "space_group": "C2/m", "property": "band gap under pressure", "method": {"name": "r²SCAN+rVV10, from cells of slightly less and more volume with the shape and atoms relaxed, at 0 K", "program": "dft", "known_error": "In our tests of r²SCAN on nine mostly stiff crystals without moments, the gap's dE/d ln V was on average 1.0 eV from the measured one and its dE/dP 7 meV per GPa, though a soft crystal's error per GPa can be many times that."}, "notes": ["The slopes leave out spin–orbit coupling, which can change them.", "The remaining notes are on the crystal's structure and ground state.", "Without spin–orbit coupling, the gap in r²SCAN+rVV10 of a compound of Pb, Bi or Po can be far wider than the real one, as it is in PbTe and Bi₂Te₃.", "With spin–orbit coupling a gap in r²SCAN+rVV10 is usually too narrow, so it needn't be nearer the real one than the gap without."], "caution": "Some of these results are doubtful; see the notes after them.", "structure": {"cell": {"a": 13.905, "b": 4.18, "c": 9.781, "beta": 123.6}, "sites": [["Ba", "4i", 0.0989, 0, 0.3963], ["Bi", "4i", 0.3135, 0, 0.8668], ["O", "4i", 0.3138, 0, 0.6543], ["Se", "2a", 0, 0, 0], ["Se", "4i", 0.3611, 0, 0.2709]], "relaxed_in": "r²SCAN+rVV10", "starting_structure": "a measured one from the Crystallography Open Database"}, "values": {"gap_slope_with_pressure_meV_per_GPa": -31.7, "gap_slope_with_log_volume_eV": 1.34, "least_direct_gap_slope_with_log_volume_eV": 0.29, "hydrostatic_bulk_modulus_GPa": 42.3}, "ground_state": {"method": "r²SCAN+rVV10", "program": "dft", "energy_above_hull_meV_per_atom": 0, "band_gap_eV": 1.62, "band_gap_with_spin_orbit_eV": 1.18, "magnetic_order": "none"}, "notes_on_the_results": {"notes": ["With 2% less and more volume (steps of 0.02 in ln V), and the shape and atoms relaxed, the pressure changes by +0.90 and −0.79 GPa, which is a bulk modulus of 42.3 GPa. Each 1% of volume changes a by 0.39%, b by 0.23% and c by 0.52%, and the angles too.", "The r²SCAN+rVV10 gap changes by −29 meV when squeezed and by +24 meV when stretched, so dE/d ln V is 1.34 eV and dE/dP is −31.7 meV per GPa.", "The least direct gap changes by −8 meV when squeezed and by +4 meV when stretched, so its dE/d ln V is 0.29 eV and its dE/dP is −6.9 meV per GPa. The two sides differ, so that slope is rough.", "A slope of under 1 eV in the volume is within the method's error, so even its sign is unsure.", "The remaining notes are on the crystal's structure and ground state.", "The crystal's relaxation began in space group P2_1/c with 18 atoms in the primitive cell, and ended within 0.03 Å of the higher symmetry of space group C2/m."]}, "run_times": {"this_property": ["r²SCAN+rVV10 relaxation in a fixed cell, 7 runs (9 atoms, 180 k-points): from 10 s (1 step) to 21 s (6 steps) on 16 vCPUs (AMD EPYC), summing to 1.8 min.", "r²SCAN+rVV10 single point with band energies, 3 runs (9 atoms, 48 k-points): from 6 s to 7 s (both of those: bands at 60 k-points) on 16 vCPUs (AMD EPYC), summing to 20 s.", "Together these used 35 vCPU-minutes."]}}